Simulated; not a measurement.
{"formula": "C2H4AgN5O5", "space_group": "Cc", "property": "relaxed structure and formation energy", "method": {"name": "r²SCAN+rVV10", "program": "dft", "known_error": "On molecular and organic crystals with hydrogen in our tests, none with a Hubbard U, it put 14 formation energies 0.1 eV per atom below their measured enthalpies, and made volumes 5% too small, on average. Its competing phases and elements may have used any of our builds. Put on one zero, their energies agreed within 0.13 meV per atom in nine of ten, but about one magnetic run in fifty ended in another state."}, "notes": ["The hull is built from a list of measured and predicted phases of these elements, in the same method. Most of those were relaxed by a learned potential and then loosely by DFT, which in a few left the potential's cell as it was.", "In our tests the cohesive energies of 22 transition metals missed by 0.4 eV per atom on average, and a compound carries its elements' errors in proportion.", "The formation energy leaves out zero-point energy, which matters with so much hydrogen, and in our tests those of compounds rich in N–H bonds lay 0.06 to 0.19 eV per atom below their measured enthalpies.", "An organic compound can lie far above the hull and still keep, since its bonds change only over high barriers.", "The groups are judged by their atoms' distances, and leave out bonds to metals.", "A label such as C1 counts that element's sites, in the structure's order.", "The formation energy is relative to fcc Ag, graphite, O₂ molecules, N₂ molecules and H₂ molecules.", "Our list of phases has no other structure of this formula, so none was compared.", "r²SCAN+rVV10 puts Cu's and Ag's filled d levels too high, so such a compound's gap is typically 0.6 to 1.1 eV too narrow, and can close."], "structure": {"cell": {"a": 9.92, "b": 12.401, "c": 5.358, "beta": 91.79}, "sites": [["Ag", "4a", -0.0053, 0.0867, -0.0057], ["C", "4a", 0.0799, 0.3245, 0.7015], ["C", "4a", 0.187, 0.3999, 0.3729], ["O", "4a", 0.0647, 0.2827, 0.9048], ["O", "4a", 0.101, 0.106, 0.506], ["O", "4a", 0.2229, 0.0389, 0.0064], ["O", "4a", 0.2763, 0.425, 0.2306], ["O", "4a", 0.3197, 0.1181, 0.5049], ["N", "4a", 0.051, 0.4166, 0.3408], ["N", "4a", 0.203, 0.3495, 0.6004], ["N", "4a", 0.215, 0.0631, 0.5066], ["N", "4a", 0.3277, 0.3315, 0.7167], ["N", "4a", 0.4849, 0.1423, 0.0272], ["H", "4a", 0.0094, 0.4049, 0.1661], ["H", "4a", 0.3234, 0.3582, 0.8969], ["H", "4a", 0.3456, 0.2505, 0.7129], ["H", "4a", 0.3961, 0.1085, 0.0815]], "relaxed_in": "r²SCAN+rVV10", "before_relaxation": {"source": "a measured one from the Crystallography Open Database", "space_group": "Cc", "cell": {"a": 9.972, "b": 12.556, "c": 5.573, "beta": 92.16}, "sites": [["Ag", "4a", 0, 0.101, 0], ["C", "4a", 0.0798, 0.3306, 0.6886], ["C", "4a", 0.1918, 0.3964, 0.3714], ["O", "4a", 0.0611, 0.2936, 0.886], ["O", "4a", 0.0956, 0.0978, 0.515], ["O", "4a", 0.223, 0.0405, 0.0194], ["O", "4a", 0.2819, 0.4204, 0.2452], ["O", "4a", 0.3123, 0.1159, 0.5223], ["N", "4a", 0.0574, 0.4142, 0.3328], ["N", "4a", 0.2022, 0.3521, 0.5978], ["N", "4a", 0.2098, 0.0598, 0.5209], ["N", "4a", 0.3255, 0.3324, 0.7182], ["N", "4a", 0.4879, 0.1384, 0.0136], ["H", "4a", 0.0215, 0.4512, 0.2176], ["H", "4a", 0.3264, 0.3634, 0.8639], ["H", "4a", 0.3363, 0.2618, 0.7392], ["H", "4a", 0.4027, 0.1491, 0.014]]}}, "values": {"formation_energy_eV_per_atom": -0.371, "energy_above_hull_meV_per_atom": 408, "cohesive_energy_eV_per_atom": 4.26, "band_gap_eV": 3.2, "gap_is_direct": false, "least_direct_gap_eV": 3.23, "density_g_per_cm3": 2.88, "volume_Å3_per_atom": 9.69, "magnetic_order": "none", "covalent_groups_of_non_metals_per_formula_unit": {"C2H4N4O2": 1, "NO3": 1}, "dimensions_of_bonding": 1, "is_polar": true, "nearest_neighbours_Å": {"N–H": 1.02, "C–O": 1.22, "O–N": 1.24, "C–N": 1.37, "Ag–N": 2.31}, "neighbours": {"Ag": "1 N at 2.31 Å and 6 O at 2.34 to 2.92 Å [1 more N at 2.87 Å]", "C1 and C2": "1 O at 1.22 to 1.23 Å and 2 N at 1.37 to 1.39 Å", "O1 and O4": "1 C at 1.22 to 1.23 Å and 1 Ag at 2.55 to 2.58 Å (C–O–Ag 105 to 127°)", "O2": "1 N at 1.25 Å and 3 Ag (1 at 2.61, 1 at 2.86 and 1 at 2.92 Å)", "O3": "1 N at 1.27 Å and 1 Ag at 2.34 Å (N–O–Ag 101°)", "O5": "1 N at 1.24 Å", "N1 and N5": "1 H at 1.02 Å, 1 C at 1.37 Å and 1 N at 1.42 Å (C–N–N 108°)", "N2": "2 C at 1.37 and 1.39 Å and 1 N at 1.39 Å", "N3": "3 O (1 at 1.24, 1 at 1.25 and 1 at 1.27 Å)", "N4": "2 H at 1.02 Å (111° apart), 1 N at 1.39 Å and 1 Ag at 2.31 Å (N–N–Ag 110°)", "H1 and H2": "1 N at 1.02 Å, facing 1 O at 2.04 to 2.07 Å (N–H···O 138 to 168°)", "H3 and H4": "1 N at 1.02 Å, facing 1 O at 1.95 to 2.00 Å (N–H···O 143 to 152°)"}, "shortest_distances_of_other_pairs_Å": {"Ag–C": 3.11, "Ag–Ag": 3.44}, "lowest_mixture_of_other_formulas": [{"formula": "NH4HCO3", "space_group": "Pccn", "share_of_atoms": 0.392, "formation_energy_eV_per_atom": -0.965, "structure_is_from": "the Materials Project"}, {"formula": "N2", "space_group": "P4_2/mnm", "share_of_atoms": 0.255, "formation_energy_eV_per_atom": -0.047, "structure_is_from": "the Materials Project"}, {"formula": "CO2", "space_group": "Pa-3", "share_of_atoms": 0.235, "formation_energy_eV_per_atom": -1.384, "structure_is_from": "the Materials Project"}, {"formula": "H2O", "space_group": "R-3", "share_of_atoms": 0.059, "formation_energy_eV_per_atom": -1.067, "structure_is_from": "the Materials Project"}, {"formula": "Ag", "share_of_atoms": 0.059}], "energy_above_that_mixture_meV_per_atom": 408}, "measured": ["Measured at 298 K: a = 9.972 Å, b = 12.556 Å, c = 5.573 Å and β = 92.16° (Wang et al., CrystEngComm, 2022; COD 7244657). The relaxed volume is 5.5% smaller. In the measured cell, the relaxed fractional coordinates put every atom but H within 0.19 Å of its measured place, and every H within 0.66 Å. A measured place of H is often rough, above all where it was found with X-rays, which hardly see H and put it too near the atom that it is bonded to. One C atom's nearest O in the measured crystal lies at 1.20 Å, and in the relaxed one those two lie 1.23 Å apart. Either the calculation or the measurement may be at fault, since published coordinates are often much less sure than the cell.", "Measured: volume 10.25 Å³/atom (298 K, diffraction)."], "notes_on_the_results": {"notes": ["DFT reaches this structure both by itself and after a learned potential has taken the relaxation's first steps. No distortion of lower symmetry was looked for, except any that an order of spins or orbitals brings, so the crystal may be unstable against one.", "Its volume ends 6% smaller than in the measured structure from which it began. The calculation leaves out thermal and zero-point expansion.", "Through its 6 O, Ag shares edges with 2 Ag and 1 N, and corners with 2 Ag (Ag–O–Ag 136°) and 2 N. Through its 3 O, N3 shares an edge with 1 Ag, and corners with 2 Ag. That count leaves out C.", "The strongest bonds, judged by their lengths, form chains, and the shortest contact between those is O–H at 1.95 Å. Between atoms other than H it is O–N at 2.69 Å.", "The relaxed crystal is itself among the listed phases, and the Materials Project or the COD lists a sample in its space group.", "No moments survive from a start with parallel spins.", "The band gap is indirect, from a point near k = (0, 0.44, 0) to a point near k = (0.44, 0.01, 0.32). The least direct gap lies at a point near k = (0.1, 0, −0.27). Here k is in the reciprocal axes of the conventional cell."]}, "run_times": {"relaxation_and_ground_state": ["The learned potential PET-MAD, first guess at the structure, which DFT may not use (34 atoms): 32 s on 4 vCPUs (Intel Xeon).", "r²SCAN+rVV10 single point, 2 runs (34 atoms, 30 k-points, spin-polarised): 15 to 16 s each on 16 vCPUs (AMD EPYC).", "r²SCAN+rVV10 relaxation, 4 runs (34 atoms): from 18 s (24 k-points, 8 steps) to 32 s (30 k-points, 14 steps) on 16 vCPUs (AMD EPYC), summing to 94 s.", "r²SCAN+rVV10 single point with band energies, 3 runs (34 atoms, 30 k-points): from 14 s (bands at 17 k-points) to 31 s (bands at 54 k-points) on 16 vCPUs (AMD EPYC), summing to 71 s.", "Together these used 54 vCPU-minutes."]}}